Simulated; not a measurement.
{"formula": "Ba2YAlS5", "space_group": "Cmc2_1", "property": "infrared spectrum", "method": {"name": "r²SCAN+rVV10, from the harmonic vibrations at Γ and the Born charges, with the response to a field in r²SCAN", "program": "dft", "known_error": "In our tests of r²SCAN on 200 measured infrared and Raman lines of 41 crystals, half of the frequencies were within 1.6% and nine in ten within 7%, soft ones worst, but no intensity was compared with a measurement."}, "notes": ["By symmetry, the optical modes are 9A2, seen in Raman spectra alone; and 17A1 + 8B1 + 17B2, seen in both Raman and infrared spectra.", "Only a few kinds of bond are examined in naming a mode's motion, so it may also stretch others.", "The lines are at their harmonic, transverse frequencies. Stability away from Γ wasn't calculated. Intensities are areas, averaged over directions and for a mole of the formula as it's written. A relative one has the largest as 100, and is null where symmetry forbids the line. Brackets give the direction of the field that is absorbed. Only the main shares of the kinetic energy are given.", "The remaining notes are on the crystal's structure and ground state.", "The gap in r²SCAN+rVV10 is typically 20 to 30% too narrow, by our tests."], "caution": "Some of these results are doubtful; see the notes after them.", "structure": {"cell": {"a": 4.031, "b": 17.928, "c": 12.94}, "sites": [["Ba", "4a", 0, 0.1174, 0], ["Ba", "4a", 0, 0.1299, 0.3568], ["Y", "4a", 0, 0.2037, 0.6562], ["Al", "4a", 0, 0.4431, 0.258], ["S", "4a", 0, 0.042, 0.6654], ["S", "4a", 0, 0.2963, 0.0182], ["S", "4a", 0, 0.3196, 0.3042], ["S", "4a", 0, 0.349, 0.6761], ["S", "4a", 0, 0.498, 0.9069]], "relaxed_in": "r²SCAN+rVV10", "starting_structure": "a calculated one from the Alexandria database"}, "values": {"infrared_active_lines": 42, "strongest_line_cm-1": 322, "its_intensity_km_per_mol": 488, "total_intensity_km_per_mol": 3793, "highest_polar_longitudinal_frequency_cm-1": 507, "lines": [{"frequency_cm-1": 46, "symmetry": "A1 (∥ c)", "relative_intensity": 2, "raman_active": true, "kinetic_energy": "Ba 47%, S 33%"}, {"frequency_cm-1": 54, "symmetry": "B2 (∥ b)", "relative_intensity": 0, "raman_active": true, "kinetic_energy": "Ba 73%"}, {"frequency_cm-1": 55, "symmetry": "A1 (∥ c)", "relative_intensity": 0, "raman_active": true, "kinetic_energy": "Ba 56%, S 24%"}, {"frequency_cm-1": 68, "symmetry": "A2", "relative_intensity": null, "raman_active": true, "kinetic_energy": "Ba 89%"}, {"frequency_cm-1": 71, "symmetry": "A2", "relative_intensity": null, "raman_active": true, "kinetic_energy": "Y 37%, S 30%, Ba 26%"}, {"frequency_cm-1": 73, "symmetry": "A2", "relative_intensity": null, "raman_active": true, "kinetic_energy": "Ba 65%, Y 19%"}, {"frequency_cm-1": 79, "symmetry": "B2 (∥ b)", "relative_intensity": 8, "raman_active": true, "kinetic_energy": "Ba 39%, S 39%"}, {"frequency_cm-1": 83, "symmetry": "B1 (∥ a)", "relative_intensity": 1, "raman_active": true, "kinetic_energy": "Ba 68%, Y 21%"}, {"frequency_cm-1": 84, "symmetry": "A1 (∥ c)", "relative_intensity": 1, "raman_active": true, "kinetic_energy": "Ba 84%"}, {"frequency_cm-1": 90, "symmetry": "B1 (∥ a)", "relative_intensity": 0, "raman_active": true, "kinetic_energy": "Ba 66%, Y 21%"}, {"frequency_cm-1": 93, "symmetry": "B2 (∥ b)", "relative_intensity": 1, "raman_active": true, "kinetic_energy": "Ba 59%, S 24%"}, {"frequency_cm-1": 96, "symmetry": "A1 (∥ c)", "relative_intensity": 16, "raman_active": true, "kinetic_energy": "S 49%, Ba 27%, Al 15%"}, {"frequency_cm-1": 98, "symmetry": "B2 (∥ b)", "relative_intensity": 3, "raman_active": true, "kinetic_energy": "Ba 65%, S 22%"}, {"frequency_cm-1": 107, "symmetry": "B2 (∥ b)", "relative_intensity": 6, "raman_active": true, "kinetic_energy": "Ba 43%, S 29%, Y 25%"}, {"frequency_cm-1": 116, "symmetry": "A1 (∥ c)", "relative_intensity": 5, "raman_active": true, "kinetic_energy": "Ba 68%, S 24%"}, {"frequency_cm-1": 124, "symmetry": "A1 (∥ c)", "relative_intensity": 1, "raman_active": true, "kinetic_energy": "S 45%, Y 28%, Ba 23%"}, {"frequency_cm-1": 130, "symmetry": "B1 (∥ a)", "relative_intensity": 11, "raman_active": true, "kinetic_energy": "S 47%, Al 31%, Y 18%"}, {"frequency_cm-1": 132, "symmetry": "B2 (∥ b)", "relative_intensity": 4, "raman_active": true, "kinetic_energy": "Ba 36%, S 32%, Al 18%"}, {"frequency_cm-1": 134, "symmetry": "A2", "relative_intensity": null, "raman_active": true, "kinetic_energy": "S 42%, Al 31%, Y 20%"}, {"frequency_cm-1": 152, "symmetry": "A1 (∥ c)", "relative_intensity": 0, "raman_active": true, "kinetic_energy": "S 47%, Ba 23%, Y 19%"}, {"frequency_cm-1": 157, "symmetry": "B2 (∥ b)", "relative_intensity": 0, "raman_active": true, "kinetic_energy": "S 50%, Y 25%"}, {"frequency_cm-1": 175, "symmetry": "B2 (∥ b)", "relative_intensity": 17, "raman_active": true, "kinetic_energy": "S 84%"}, {"frequency_cm-1": 179, "symmetry": "A1 (∥ c)", "relative_intensity": 3, "raman_active": true, "kinetic_energy": "S 71%, Y 19%"}, {"frequency_cm-1": 185, "symmetry": "B1 (∥ a)", "relative_intensity": 25, "raman_active": true, "kinetic_energy": "S 93%"}, {"frequency_cm-1": 187, "symmetry": "A2", "relative_intensity": null, "raman_active": true, "kinetic_energy": "S 92%"}, {"frequency_cm-1": 190, "symmetry": "A2", "relative_intensity": null, "raman_active": true, "kinetic_energy": "S 93%"}, {"frequency_cm-1": 192, "symmetry": "B1 (∥ a)", "relative_intensity": 20, "raman_active": true, "kinetic_energy": "S 89%"}, {"frequency_cm-1": 203, "symmetry": "A1 (∥ c)", "relative_intensity": 3, "raman_active": true, "kinetic_energy": "S 79%"}, {"frequency_cm-1": 207, "symmetry": "B2 (∥ b)", "relative_intensity": 5, "raman_active": true, "kinetic_energy": "S 81%"}, {"frequency_cm-1": 209, "symmetry": "B1 (∥ a)", "relative_intensity": 85, "raman_active": true, "kinetic_energy": "S 86%"}, {"frequency_cm-1": 209, "symmetry": "A2", "relative_intensity": null, "raman_active": true, "kinetic_energy": "S 86%"}, {"frequency_cm-1": 220, "symmetry": "A1 (∥ c)", "relative_intensity": 50, "raman_active": true, "kinetic_energy": "S 88%"}, {"frequency_cm-1": 224, "symmetry": "B2 (∥ b)", "relative_intensity": 6, "raman_active": true, "kinetic_energy": "S 91%"}, {"frequency_cm-1": 230, "symmetry": "A1 (∥ c)", "relative_intensity": 40, "raman_active": true, "kinetic_energy": "S 71%, Y 24%"}, {"frequency_cm-1": 231, "symmetry": "B2 (∥ b)", "relative_intensity": 80, "raman_active": true, "kinetic_energy": "S 86%"}, {"frequency_cm-1": 233, "symmetry": "B1 (∥ a)", "relative_intensity": 77, "raman_active": true, "kinetic_energy": "S 87%"}, {"frequency_cm-1": 233, "symmetry": "A2", "relative_intensity": null, "raman_active": true, "kinetic_energy": "S 86%"}, {"frequency_cm-1": 258, "symmetry": "A1 (∥ c)", "relative_intensity": 1, "raman_active": true, "kinetic_energy": "S 95%"}, {"frequency_cm-1": 262, "symmetry": "B2 (∥ b)", "relative_intensity": 20, "raman_active": true, "kinetic_energy": "S 80%, Y 16%"}, {"frequency_cm-1": 263, "symmetry": "A1 (∥ c)", "relative_intensity": 26, "raman_active": true, "kinetic_energy": "S 79%, Y 21%"}, {"frequency_cm-1": 290, "symmetry": "B2 (∥ b)", "relative_intensity": 24, "raman_active": true, "kinetic_energy": "S 88%"}, {"frequency_cm-1": 293, "symmetry": "A1 (∥ c)", "relative_intensity": 0, "raman_active": true, "kinetic_energy": "S 92%"}, {"frequency_cm-1": 296, "symmetry": "B2 (∥ b)", "relative_intensity": 0, "raman_active": true, "kinetic_energy": "S 83%"}, {"frequency_cm-1": 305, "symmetry": "A1 (∥ c)", "relative_intensity": 10, "raman_active": true, "kinetic_energy": "S 91%"}, {"frequency_cm-1": 307, "symmetry": "B2 (∥ b)", "relative_intensity": 0, "raman_active": true, "kinetic_energy": "S 92%"}, {"frequency_cm-1": 321, "symmetry": "A2", "relative_intensity": null, "raman_active": true, "kinetic_energy": "Al 52%, S 48%", "motion": "stretches Al–S"}, {"frequency_cm-1": 322, "symmetry": "B1 (∥ a)", "relative_intensity": 100, "raman_active": true, "kinetic_energy": "Al 53%, S 47%", "motion": "stretches Al–S"}, {"frequency_cm-1": 398, "symmetry": "B2 (∥ b)", "relative_intensity": 57, "raman_active": true, "kinetic_energy": "Al 57%, S 41%", "motion": "stretches Al–S"}, {"frequency_cm-1": 399, "symmetry": "A1 (∥ c)", "relative_intensity": 8, "raman_active": true, "kinetic_energy": "Al 59%, S 40%", "motion": "stretches Al–S"}, {"frequency_cm-1": 487, "symmetry": "A1 (∥ c)", "relative_intensity": 48, "raman_active": true, "kinetic_energy": "Al 64%, S 36%", "motion": "stretches Al–S"}, {"frequency_cm-1": 503, "symmetry": "B2 (∥ b)", "relative_intensity": 13, "raman_active": true, "kinetic_energy": "Al 63%, S 37%", "motion": "stretches Al–S"}]}, "ground_state": {"method": "r²SCAN+rVV10", "program": "dft", "energy_above_hull_meV_per_atom": 24, "magnetic_order": "none"}, "notes_on_the_results": {"notes": ["The second strongest line, at 209 cm⁻¹, is 85% as strong as the strongest, so a small error could make them change places.", "The Born charges, as means over directions and each element's atoms, are 2.69 for Ba, 3.43 for Y, 2.45 for Al and −2.25 for S. A line's dipole needn't follow from the mean Born charges, since their principal values run from 2.64 to 4.14 for Y, from 1.83 to 2.97 for Al and from −3.11 to −1.37 for S."]}, "run_times": {"this_property": ["r²SCAN+rVV10 finite-difference Γ-point phonons with their ground state (18 atoms, 40 k-points): 4.2 min on 16 vCPUs (Intel Xeon).", "r²SCAN DFPT permittivity and Born charges with their ground state (18 atoms, 40 k-points, further k-points of its own for the field's response): 29 s on 16 vCPUs (AMD EPYC).", "Together these used 74 vCPU-minutes."]}}